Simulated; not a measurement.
{"formula": "PdPtBr5", "space_group": "C2/m", "property": "relaxed structure and formation energy", "method": {"name": "r²SCAN+rVV10", "program": "dft", "known_error": "On layered crystals in our tests, it missed measured formation enthalpies by 0.08 eV per atom and volumes by 1.9% on average. Its competing phases and elements may have used any of our builds. Put on one zero, their energies agreed within 0.13 meV per atom in nine of ten, but about one magnetic run in fifty ended in another state."}, "notes": ["A learned potential took the relaxation's first steps, and DFT finished it. No distortion of lower symmetry was looked for, except any that an order of spins or orbitals brings, so the crystal may be unstable against one.", "The values with spin–orbit coupling rest on a further run, with no atom moved. All the others leave it out.", "The hull is built from a list of measured and predicted phases of these elements, in the same method. Most of those were relaxed by a learned potential and then loosely by DFT, which in a few left the potential's cell as it was.", "In our tests the cohesive energies of 22 transition metals missed by 0.4 eV per atom on average, and a compound carries its elements' errors in proportion.", "The states at the Fermi level are averaged over about 0.1 eV.", "A label such as Br1 counts that element's sites, in the structure's order.", "The formation energy is relative to fcc Pd (ferromagnetic in r²SCAN+rVV10, unlike the real metal; the moments lower that metal by about 10 meV per Pd atom), fcc Pt and solid Br₂.", "Our list of phases has no other structure of this formula, so none was compared."], "caution": "Some of these results are doubtful; see the notes after them.", "structure": {"cell": {"a": 6.846, "b": 12.831, "c": 5.38, "beta": 114.31}, "sites": [["Pd", "2a", 0, 0, 0], ["Pt", "2d", 0, 0.5, 0.5], ["Br", "2b", 0, 0.5, 0], ["Br", "8j", 0.2086, 0.1303, 0.3379]], "relaxed_in": "r²SCAN+rVV10", "before_relaxation": {"source": "a calculated one from the Alexandria database", "space_group": "C2/m", "cell": {"a": 7.396, "b": 13.686, "c": 5.475, "beta": 116.7}, "sites": [["Pd", "2a", 0, 0, 0], ["Pt", "2d", 0, 0.5, 0.5], ["Br", "2b", 0, 0.5, 0], ["Br", "8j", 0.2198, 0.1218, 0.3327]]}}, "values": {"formation_energy_eV_per_atom": -0.282, "energy_above_hull_meV_per_atom": 73, "cohesive_energy_eV_per_atom": 2.85, "band_gap_eV": 0.0, "states_at_fermi_level_per_eV_per_atom": 0.17, "unenhanced_sommerfeld_coefficient_mJ_per_K2_per_mol_of_atoms": 0.4, "density_g_per_cm3": 5.41, "volume_Å3_per_atom": 30.76, "magnetic_order": "none", "formation_energy_with_spin_orbit_eV_per_atom": -0.275, "band_gap_with_spin_orbit_eV": 0.0, "states_at_fermi_level_with_spin_orbit_per_eV_per_atom": 0.18, "dimensions_of_bonding": 2, "is_polar": false, "nearest_neighbours_Å": {"Pd–Br": 2.45, "Pt–Br": 2.47}, "neighbours": {"Pd": "6 Br (4 at 2.45 and 2 at 3.42 Å) and 2 Pt at 3.37 Å [PdBr₄ square, angles 86 to 94°]", "Pt": "6 Br (4 at 2.47 and 2 at 2.69 Å) [PtBr₆ octahedron, angles 85 to 95°]", "Br1": "2 Pt at 2.69 Å (180° apart) and 2 Pd at 3.42 Å", "Br2": "1 Pd at 2.45 Å and 1 Pt at 2.47 Å (Pd–Br–Pt 87°)"}, "lowest_mixture_of_other_formulas": [{"formula": "PtBr3", "space_group": "R-3", "share_of_atoms": 0.571, "formation_energy_eV_per_atom": -0.322, "structure_is_from": "the Materials Project"}, {"formula": "PdBr2", "space_group": "P2_1/c", "share_of_atoms": 0.429, "formation_energy_eV_per_atom": -0.4, "structure_is_by_analogy": true}], "energy_above_that_mixture_meV_per_atom": 73}, "notes_on_the_results": {"notes": ["Through its 6 Br, Pd shares faces with 2 Pt, and corners with 2 Pd (Pd–Br–Pd 180°) and 2 Pt. Through its 6 Br, Pt shares faces with 2 Pd, and corners with 2 Pd and 2 Pt (Pt–Br–Pt 180°).", "The strongest bonds, judged by their lengths, form layers, and the shortest contact between those is Br–Br at 3.46 Å.", "No lower state came from starting with parallel or opposed spins.", "In our runs, under 1% of the halogen-rich crystals that began from a measured structure were metals without moments. So the real crystal may distort, split its valences or take moments, and have a gap, though HSE06 seldom opened one in such a metal's own structure."]}, "run_times": {"relaxation_and_ground_state": ["The learned potential PET-MAD, first guess at the structure, which DFT may not use (7 atoms): 10 s on 4 vCPUs (Intel Xeon).", "r²SCAN+rVV10 single point, 7 runs (7 atoms): from 13 s (96 k-points, light settings) to 20 s (96 k-points, spin-polarised, light settings) on 4 vCPUs (Intel Xeon), summing to 1.9 min.", "r²SCAN+rVV10 single point, 4 runs (14 atoms, spin-polarised, light settings): from 11 s (64 k-points) to 20 s (48 k-points) on 16 vCPUs (Intel Xeon), summing to 62 s.", "r²SCAN+rVV10 relaxation, 4 runs (7 atoms): from 16 s (189 k-points, 4 steps) to 35 s (455 k-points, 6 steps) on 16 vCPUs (Intel Xeon), summing to 93 s.", "r²SCAN+rVV10 single point with band energies (7 atoms, 240 k-points, bands at 291 k-points): 15 s on 16 vCPUs (Intel Xeon).", "r²SCAN+rVV10 single point with density of states (7 atoms, 96 k-points, 768-point k-mesh for the density of states): 7 s on 16 vCPUs (Intel Xeon).", "r²SCAN+rVV10+SOC single point with density of states (7 atoms, 96 k-points, 768-point k-mesh for the density of states): 42 s on 16 vCPUs (Intel Xeon).", "Together these used 67 vCPU-minutes."]}}